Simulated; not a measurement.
{"formula": "Zr6RhIn", "space_group": "R-3", "property": "electric field gradients and quadrupole couplings", "method": {"name": "r²SCAN", "program": "dft", "known_error": "In our tests on 74 crystals, 83 quadrupole couplings of various elements lay typically 10% from the measured ones, and within 25% four times in five, though small ones can be far off."}, "notes": ["The gradients are for atoms at rest. Vzz is the tensor's principal value of largest size. A coupling is the size of eQVzz/h, for the isotope's tabulated quadrupole moment Q (Stone, IAEA, INDC(NDS)-0833, 2021).", "Spin–orbit coupling is left out, which can move the gradients at and beside In. In our tests it moved some heavy elements' by next to nothing, and Bi's in Bi₂Se₃ by over half."], "caution": "Some of these results are doubtful; see the notes after them.", "structure": {"cell": {"a": 8.143, "c": 8.967}, "sites": [["Zr", "18f", 0.0134, 0.2434, 0.2236], ["Rh", "3a", 0, 0, 0], ["In", "3b", 0, 0, 0.5]], "relaxed_in": "r²SCAN", "starting_structure": "a calculated one from the Alexandria database"}, "values": {"sites": {"Zr": {"Vzz_1e21_V_per_m2": 8.61, "asymmetry": 0.67, "isotope": "91Zr", "quadrupole_coupling_size_MHz": 36.7, "highest_NQR_line_MHz": 10.2}, "Rh": {"Vzz_1e21_V_per_m2": 0.69, "asymmetry": 0.0}, "In": {"Vzz_1e21_V_per_m2": 0.37, "asymmetry": 0.0, "Vzz_axis": "along c", "isotope": "115In", "quadrupole_coupling_size_MHz": 6.91, "highest_NQR_line_MHz": 1.15}}}, "ground_state": {"method": "r²SCAN", "program": "dft", "energy_above_hull_meV_per_atom": 67, "magnetic_order": "none"}, "notes_on_the_results": {"notes": ["By Löwdin's projections, In's p orbital along the axis of Vzz holds 0.90 electrons, and the two across it 0.91 each on average. These counts move charge from anions to cations, so they compare only between sites with like neighbours, and to about 0.03 electron. In our tests an imbalance of under 0.2 electron followed the gradient poorly.", "At Zr and Rh, a coarser mesh of k-points may change the gradient by up to a quarter, or by 0.04 × 10²¹ V/m² where it is small."]}, "run_times": {"this_property": ["r²SCAN single point with electric field gradients, 2 runs (8 atoms): 19 s (1,088 k-points) and 28 s (2,200 k-points) on 16 vCPUs (AMD EPYC).", "r²SCAN single point (8 atoms, 540 k-points): 26 s on 4 vCPUs (AMD EPYC).", "Together these used 14 vCPU-minutes."]}}